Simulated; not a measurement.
{"formula": "Tl2HfBr5Cl", "space_group": "I4mm", "property": "Bader charges", "method": {"name": "r²SCAN+rVV10, with Bader's analysis of the density", "program": "our DFT code", "known_error": "In our tests on over 100 crystals, our DFT code's and VASP's mean charges of an element differed by 0.01 e in the median, and by about 0.3 e at most, in perchlorates, where our DFT code's match a calculation with all the electrons."}, "notes": ["A Bader charge is not an oxidation state: in a salt it's usually smaller, and in an alloy it also counts how the atoms share the space.", "Our own script averages the atoms' charges, and gives any maximum of the density on a bond between two like atoms of a non-metal or metalloid to those atoms.", "The values leave out spin–orbit coupling.", "The remaining notes are on the crystal's structure and ground state.", "The gap of a halide in r²SCAN+rVV10 is typically 25 to 35% too narrow, by our tests.", "With spin–orbit coupling a gap in r²SCAN+rVV10 is usually too narrow, so it needn't be nearer the real one than the gap without."], "caution": "The crystal's structure or ground state is in some doubt; see the notes after the results.", "values": {"mean_charges_e": {"Tl": 0.77, "Hf": 2.35, "Br": -0.64, "Cl": -0.69}, "mean_basin_volumes_Å3": {"Tl": 32.1, "Hf": 12.0, "Br": 33.9, "Cl": 30.0}}, "structure": {"cell": {"a": 7.383, "c": 10.113}, "sites": [["Tl", "4b", 0, 0.5, 0], ["Hf", "2a", 0, 0, 0.2509], ["Br", "2a", 0, 0, 0.9944], ["Br", "8c", 0.2494, 0.2494, 0.2465], ["Cl", "2a", 0, 0, 0.4902]], "relaxed_in": "r²SCAN+rVV10", "starting_structure": "a calculated one from the Alexandria database"}, "ground_state": {"method": "r²SCAN+rVV10", "program": "our DFT code", "energy_above_hull_meV_per_atom": 10, "magnetic_order": "none"}, "notes_on_the_results": {"notes": ["The remaining notes are on the crystal's structure and ground state.", "The crystal's relaxation moved far from the starting structure.", "The crystal's strongest bonds, judged by their lengths, formed layers before its relaxation, and now form a three-dimensional network."]}, "run_times": {"this_property": ["Our DFT code, r²SCAN+rVV10 single point with Bader charges (9 atoms, 5×5×5 k-mesh): 21 s on 4 vCPUs (Intel Xeon)."]}}